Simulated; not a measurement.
{"formula": "C10H13NO2S", "space_group": "P-1", "property": "Bader charges", "method": {"name": "r²SCAN+rVV10, with Bader's analysis of the density", "program": "our DFT code", "known_error": "In our tests on over 100 crystals, our DFT code's and VASP's mean charges of an element differed by 0.01 e in the median, and by about 0.3 e at most, in perchlorates, where our DFT code's match a calculation with all the electrons."}, "notes": ["Sites are numbered by element in the order of the structure's list, and are given only where an element's atoms differ by 0.05 e or more.", "A Bader charge is not an oxidation state: in a salt it's usually smaller, and in an alloy it also counts how the atoms share the space.", "Our own script averages the atoms' charges, and gives any maximum of the density on a bond between two like atoms of a non-metal or metalloid to those atoms.", "The remaining notes are on the crystal's structure and ground state.", "In a crystal of molecules, the gap in r²SCAN+rVV10 was typically 35 to 45% narrower than by G₀W₀ in our tests."], "values": {"mean_charges_e": {"C": -0.01, "H": 0.09, "O": -1.39, "N": -1.41, "S": 3.17}, "charges_of_unlike_sites_e": {"C1": -0.01, "C2": -0.22, "C3": -0.04, "C4": 0.0, "C5": -0.01, "C6": -0.03, "C7": -0.02, "C8": -0.07, "C9": 0.33, "C10": -0.07, "H1": 0.02, "H2": 0.07, "H3": 0.49, "H4": 0.08, "H5": 0.07, "H6": 0.03, "H7": 0.05, "H8": 0.05, "H9": 0.05, "H10": 0.09, "H11": 0.06, "H12": 0.07, "H13": 0.04}, "mean_basin_volumes_Å3": {"C": 11.0, "H": 6.4, "O": 18.3, "N": 13.5, "S": 5.6}}, "structure": {"cell": {"a": 7.239, "b": 8.222, "c": 9.335, "alpha": 87.37, "beta": 74.75, "gamma": 69.55}, "sites": [["C", "2i", 0.0801, 0.2259, 0.4397], ["C", "2i", 0.0908, 0.0817, 0.6679], ["C", "2i", 0.1086, 0.8096, 0.2655], ["C", "2i", 0.1188, 0.6626, 0.4962], ["C", "2i", 0.1858, 0.0986, 0.5208], ["C", "2i", 0.2117, 0.683, 0.3481], ["C", "2i", 0.2302, 0.5244, 0.5843], ["C", "2i", 0.2818, 0.4392, 0.9848], ["C", "2i", 0.3837, 0.157, 0.8457], ["C", "2i", 0.3681, 0.2671, 0.9744], ["H", "2i", 0.1221, 0.4835, 0.6697], ["H", "2i", 0.1548, 0.2409, 0.3254], ["H", "2i", 0.1318, 0.0997, 0.9806], ["H", "2i", 0.1813, 0.8228, 0.1501], ["H", "2i", 0.2163, 0.5122, 0.8995], ["H", "2i", 0.3297, 0.2391, 0.7586], ["H", "2i", 0.3156, 0.5749, 0.6402], ["H", "2i", 0.2749, 0.5133, 0.0802], ["H", "2i", 0.3381, 0.4114, 0.5133], ["H", "2i", 0.3411, 0.0144, 0.4714], ["H", "2i", 0.366, 0.5966, 0.2964], ["H", "2i", 0.4322, 0.1984, 0.0621], ["H", "2i", 0.5425, 0.0734, 0.7978], ["O", "2i", 0.0993, 0.84, 0.8608], ["O", "2i", 0.4254, 0.8319, 0.6822], ["N", "2i", 0.264, 0.0431, 0.8993], ["S", "2i", 0.228, 0.9309, 0.7765]], "relaxed_in": "r²SCAN+rVV10", "starting_structure": "a measured one from the Crystallography Open Database"}, "ground_state": {"method": "r²SCAN+rVV10", "program": "our DFT code", "energy_above_hull_meV_per_atom": 207, "magnetic_order": "none"}, "notes_on_the_results": {"notes": ["The remaining notes are on the crystal's structure and ground state.", "Its volume ends 6% smaller than in the measured structure from which it began. The calculation leaves out thermal and zero-point expansion."]}, "run_times": {"this_property": ["Our DFT code, r²SCAN+rVV10 single point with Bader charges (54 atoms, 80 k-points): 32 s on 16 vCPUs (AMD EPYC)."]}}